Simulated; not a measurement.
{"formula": "Na2CdRhF8", "space_group": "Cmmm", "property": "refractive index and optical absorption", "method": {"name": "r²SCAN by independent particles, moved to HSE06's gap, without excitons, local fields, phonons or spin–orbit coupling", "program": "dft", "known_error": "We have no test on magnets, and in our tests on 54 other crystals with direct gaps over 1.2 eV, it missed the refractive index measured below the gap by 3% on average."}, "notes": ["The onsets share the error of HSE06's gap. In our one test on a magnet of a 4d or 5d metal HSE06's gap was about 2 eV wider than the measured one, and in 44 magnetic insulators of 3d metals it missed by 0.7 eV on average.", "The remaining notes are on the crystal's structure and ground state.", "r²SCAN can choose the wrong magnetic order, or give one to a crystal that really has none."], "caution": "Some of these results are doubtful; see the notes after them.", "structure": {"cell": {"a": 6.926, "b": 7.145, "c": 6.876}, "sites": [["Na", "4k", 0, 0, 0.2475], ["Cd", "2b", 0.5, 0, 0], ["Rh", "2c", 0.5, 0, 0.5], ["F", "4g", 0.2022, 0, 0], ["F", "4h", 0.2263, 0, 0.5], ["F", "8n", 0, 0.3175, 0.2926]], "relaxed_in": "r²SCAN", "starting_structure": "a calculated one from the Alexandria database"}, "values": {"refractive_index_at_long_wavelengths": 1.56, "electronic_permittivity": 2.43, "refractive_index_at_589_nm": 1.59, "refractive_index_at_589_nm_by_polarisation": {"along a": 1.64, "along b": 1.55, "along c": 1.59}, "birefringence_at_long_wavelengths": 0.076, "birefringence_at_589_nm": 0.089, "abbe_number": null, "onset_of_direct_absorption_at_1_per_μm_eV": 2.65, "onset_above_band_gap_eV": 0.37, "onset_of_direct_absorption_at_10_per_μm_eV": 4.94, "direct_absorption_at_589_nm_per_μm": 0, "efficiency_of_an_ideal_solar_cell_0.5_μm_thick_by_direct_absorption_percent": 5.7}, "ground_state": {"method": "r²SCAN", "program": "dft", "energy_above_hull_meV_per_atom": 53, "magnetic_order": "antiferromagnetic", "kind_of_order_is_decided_in_this_method": false}, "notes_on_the_results": {"notes": ["Every transition is moved up by 1.72 eV, which makes the least direct gap 2.28 eV, as in HSE06. That is also its band gap.", "The transition across r²SCAN's least direct gap is forbidden or nearly so: its Kane energy 2|p|²/m is under 0.01 eV. No transition at that point up to 3.0 eV higher has a mean Kane energy of 1 eV.", "Direct absorption that is under 1 per μm, but can still matter in a thick piece, begins at the least direct gap of 2.28 eV.", "Some polarisation reaches 1 per μm at 2.35 eV, and each has done so by 3.58 eV. But they don't all reach it at once until 4.92 eV. By axis, it is first reached at 2.65 eV along a, 2.35 eV along b and 3.57 eV along c.", "Up to 9 eV, the mean ε₂, smoothed by 0.1 eV, has 5 peaks, of which the lowest in energy and the most prominent are 0.14 at 2.7 eV, 2.4 at 5.1 eV, 2.5 at 7.8 eV and 5.3 at 8.9 eV.", "The mean index rises by 0.0311 from 656 to 486 nm, for an Abbe number of 19.1, which doesn't count, since the crystal absorbs at or near those wavelengths.", "Sunlight (AM1.5G) offers 9.3 mA/cm² above the band gap of 2.28 eV, of which a film 500 nm thick on a mirror, with no reflection at its front, absorbs 3.2. With only the radiative loss of a perfect absorber with that gap, a film's efficiency would be 5.7%. That is as uncertain as the absorption near the edge.", "The shift exceeds the gap that it corrects, so the strength of the absorption near the edge is uncertain. Where that absorption is strong, the index is uncertain too, even at long wavelengths. In a magnet one shift for all transitions is crude, and those within an ion's own shell, which colour many such crystals, are missing.", "The remaining notes are on the crystal's structure and ground state.", "The crystal's relaxation began in space group P2/m with 12 atoms in the primitive cell, and ended within 0.03 Å of the higher symmetry of space group Cmmm.", "The magnetic order is undecided, since the lowest states are too close to rank with confidence.", "The gap depends on the order: in r²SCAN and on the same k-points, another state, with a net moment of 1.0 μB per formula unit, has a gap that is 0.12 eV narrower.", "Without a U, the gap in r²SCAN of a compound with moments on an open d shell can be several times too narrow.", "The ground state leaves out spin–orbit coupling, which is strong on Rh, and can change or remove the moments, and with them the order and any gap."]}, "run_times": {"this_property": ["HSE06 single point with band energies (24 atoms, 3×3×3 k-mesh, bands at 7 k-points, spin-polarised): 2.2 min on 16 vCPUs (Intel Xeon).", "r²SCAN single point with independent-particle optics (24 atoms, 128 k-points, 194 bands, k·p interpolation between the k-points, spin-polarised): 2.5 min on 16 vCPUs (Intel Xeon).", "r²SCAN single point with independent-particle optics (24 atoms, 128 k-points, 1 k-point for the optics, 41 empty bands, spin-polarised): 51 s on 16 vCPUs (Intel Xeon).", "Together these used 89 vCPU-minutes."]}}